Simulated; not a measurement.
{"formula": "SrPdAgGa2", "space_group": "I-4m2", "property": "electric field gradients and quadrupole couplings", "method": {"name": "r²SCAN", "program": "our DFT code", "known_error": "In our tests on 74 crystals, 83 quadrupole couplings of various elements lay typically 10% from the measured ones, and within 25% four times in five, though small ones can be far off."}, "notes": ["The gradients are for atoms at rest. Vzz is the tensor's principal value of largest size. A coupling is the size of eQVzz/h, for the isotope's tabulated quadrupole moment Q (Stone, IAEA, INDC(NDS)-0833, 2021).", "The gradient at Pd is what is left of large parts that cancel. In our repeats of gradients over 0.3 × 10²¹ V/m² that passed our other checks, our DFT code's and VASP's sizes differed by over a quarter at 3 of 36 sites of Pd and 12 of 55 of Pt."], "caution": "Some of these results are doubtful; see the notes after them.", "structure": {"cell": {"a": 4.569, "c": 10.035}, "sites": [["Sr", "2a", 0, 0, 0], ["Pd", "2c", 0, 0.5, 0.25], ["Ag", "2d", 0, 0.5, 0.75], ["Ga", "4e", 0, 0, 0.3696]], "relaxed_in": "r²SCAN", "starting_structure": "a calculated one from the Alexandria database"}, "values": {"sites": {"Sr": {"Vzz_1e21_V_per_m2": -1.76, "asymmetry": 0.0, "isotope": "87Sr", "quadrupole_coupling_size_MHz": 12.9, "highest_NQR_line_MHz": 2.16}, "Pd": {"Vzz_1e21_V_per_m2": 5.42, "asymmetry": 0.0, "isotope": "105Pd", "quadrupole_coupling_size_MHz": 86.5, "highest_NQR_line_MHz": 25.9}, "Ag": {"Vzz_1e21_V_per_m2": 5.32, "asymmetry": 0.0}, "Ga": {"Vzz_1e21_V_per_m2": 1.28, "asymmetry": 0.51, "Vzz_axis": "along c (towards a neighbouring Ga)", "isotope": "69Ga", "quadrupole_coupling_size_MHz": 5.28, "highest_NQR_line_MHz": 2.75}}}, "ground_state": {"method": "r²SCAN", "program": "our DFT code", "energy_above_hull_meV_per_atom": 52, "magnetic_order": "none"}, "notes_on_the_results": {"notes": ["At Ga, a coarser mesh of k-points changes the gradient by 9%.", "By Löwdin's projections, Ga's p orbital along the axis of Vzz holds 0.75 electrons, and the two across it 0.81 each on average. These counts move charge from anions to cations, so they compare only between sites with like neighbours, and to about 0.03 electron. In our tests an imbalance of under 0.2 electron followed the gradient poorly.", "At Sr, Pd and Ag, a coarser mesh of k-points may change the gradient by up to a quarter, or by 0.04 × 10²¹ V/m² where it is small."]}, "run_times": {"this_property": ["Our DFT code, r²SCAN single point with electric field gradients, 2 runs (5 atoms): 45 s (2,025 k-points) and 77 s (3,888 k-points) on 4 vCPUs (Intel Xeon).", "Our DFT code, r²SCAN single point (5 atoms, 864 k-points): 51 s on 4 vCPUs (Intel Xeon).", "Together these used 12 vCPU-minutes."]}}